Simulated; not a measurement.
{"formula": "GeVF4", "space_group": "Pmn2_1", "property": "phonon spectrum", "method": {"name": "harmonic phonons by finite displacements in r²SCAN+U", "program": "Our DFT code for the forces and phonopy 4.13 for the interpolation, with our own scripts for the force constants and sums", "known_error": "In our tests of r²SCAN, 11 of 136 crystals with a measured structure had an imaginary mode, and in 7 crystals whose lowest mode was at 20i to 73i cm⁻¹, VASP's lay within 9 cm⁻¹ of it."}, "notes": ["The force constants are from frozen waves at 8 distinct wavevectors, on a superlattice that is at least 10 Å across.", "The LO–TO splitting is from Born charges and ε∞ found by perturbation theory in our DFT code with PBEsol+U, on the crystal as relaxed in PBEsol+U, with a U of 2.4 eV on V, so the longitudinal modes and the highest frequency are less sure than the rest.", "The optical frequencies at Γ are without the shift of the longitudinal modes.", "The zone's boundary is listed only where a wave doubles the cell.", "The dispersion's lines are in the reciprocal axes of the conventional cell, and run from Γ up to the wave that doubles the primitive cell. A point with * is interpolated, which is least sure for the lowest branches, and can make a real mode imaginary. At ζ = 0 the longitudinal modes have their shift for that direction.", "A negative frequency is an imaginary one.", "Wavevectors q are in the reciprocal axes of the conventional cell.", "The remaining notes are on the crystal's structure and ground state.", "In our tests on five chlorides and bromides, the gap in r²SCAN with a U was up to 1.5 eV too narrow. We have tested no fluoride, whose gap may be several eV too narrow.", "r²SCAN+U can choose the wrong magnetic order, or give one to a crystal that really has none."], "caution": "Some of these results are doubtful; see the notes after them.", "values": {"has_imaginary_modes": true, "most_imaginary_frequency_cm-1": -54, "most_imaginary_at": "Γ", "highest_frequency_cm-1": 537, "optical_frequencies_at_gamma_cm-1": [-54, 68, 85, 102, 110, 111, 124, 132, 142, 144, 153, 178, 187, 188, 192, 197, 224, 234, 246, 255, 276, 280, 301, 319, 325, 334, 340, 367, 370, 413, 440, 496, 500], "highest_longitudinal_frequency_at_gamma_cm-1": 536, "frequencies_at_zone_boundary_cm-1": {"q = (0, 1/2, 0)": [-46, -37, 56, 62, 73, 74, 74, 110, 122, 128, 131, 141, 163, 166, 169, 183, 185, 192, 218, 253, 255, 258, 258, 270, 285, 300, 327, 332, 339, 341, 352, 397, 439, 458, 515, 536], "q = (1/2, 0, 1/2)": [-37, -37, 54, 54, 97, 97, 105, 105, 121, 121, 136, 136, 164, 164, 187, 187, 196, 196, 222, 222, 254, 254, 286, 286, 299, 299, 312, 312, 333, 333, 414, 414, 430, 430, 505, 505], "q = (0, 1/2, 1/2)": [12, 12, 54, 54, 72, 72, 108, 108, 125, 125, 131, 131, 159, 159, 172, 172, 188, 188, 224, 224, 231, 231, 257, 257, 287, 287, 337, 337, 357, 357, 384, 384, 437, 437, 512, 512], "q = (0, 0, 1/2)": [14, 14, 67, 67, 74, 74, 112, 112, 115, 115, 127, 127, 162, 162, 180, 180, 223, 223, 225, 225, 246, 246, 263, 263, 296, 296, 330, 330, 337, 337, 376, 376, 459, 459, 521, 521], "q = (1/2, 1/2, 0)": [38, 38, 54, 54, 78, 78, 93, 93, 115, 115, 141, 141, 161, 161, 179, 179, 207, 207, 224, 224, 241, 241, 280, 280, 296, 296, 316, 316, 326, 326, 399, 399, 444, 444, 505, 505], "q = (1/2, 1/2, 1/2)": [45, 45, 79, 79, 86, 86, 103, 103, 110, 110, 123, 123, 142, 142, 161, 161, 184, 184, 229, 229, 242, 242, 288, 288, 301, 301, 326, 326, 364, 364, 383, 383, 420, 420, 503, 503], "q = (1/2, 0, 0)": [51, 51, 56, 56, 82, 82, 96, 96, 101, 101, 133, 133, 157, 157, 181, 181, 198, 198, 229, 229, 253, 253, 270, 270, 295, 295, 311, 311, 352, 352, 377, 377, 443, 443, 494, 494]}, "dispersion_cm-1": {"(ζ, 0, 0)": {"ζ = 0": [-54, 0, 0, 0, 85, 102, 110, 111, 112, 132, 142, 142, 144, 153, 179, 187, 191, 197, 199, 224, 234, 246, 274, 276, 280, 301, 319, 325, 334, 367, 370, 413, 413, 440, 496, 500], "ζ = 1/4*": [-35, 29, 41, 54, 87, 91, 95, 103, 109, 115, 141, 143, 152, 154, 166, 189, 190, 210, 215, 225, 239, 248, 273, 283, 285, 289, 314, 327, 335, 364, 372, 392, 433, 442, 494, 497], "ζ = 1/2": [51, 51, 56, 56, 82, 82, 96, 96, 101, 101, 133, 133, 157, 157, 181, 181, 198, 198, 229, 229, 253, 253, 270, 270, 295, 295, 311, 311, 352, 352, 377, 377, 443, 443, 494, 494]}, "(0, ζ, 0)": {"ζ = 0": [-54, 0, 0, 0, 68, 85, 102, 110, 111, 124, 132, 142, 146, 153, 178, 187, 188, 197, 198, 231, 246, 255, 276, 280, 291, 306, 319, 325, 335, 340, 367, 411, 413, 476, 500, 530], "ζ = 1/4*": [-52, 15, 44, 51, 55, 80, 87, 116, 117, 127, 135, 144, 151, 154, 170, 176, 185, 198, 220, 240, 250, 256, 264, 276, 289, 304, 325, 326, 335, 340, 364, 400, 427, 469, 508, 533], "ζ = 1/2": [-46, -37, 56, 62, 73, 74, 74, 110, 122, 128, 131, 141, 163, 166, 169, 183, 185, 192, 218, 253, 255, 258, 258, 270, 285, 300, 327, 332, 339, 341, 352, 397, 439, 458, 515, 536]}, "(0, 0, ζ)": {"ζ = 0": [-54, 0, 0, 0, 68, 85, 102, 110, 114, 124, 136, 144, 153, 174, 178, 188, 191, 193, 224, 230, 234, 246, 255, 280, 301, 313, 325, 333, 334, 340, 370, 413, 440, 452, 496, 536], "ζ = 1/4*": [-50, 39, 47, 65, 68, 80, 108, 109, 113, 113, 125, 137, 156, 170, 178, 189, 203, 209, 222, 236, 240, 244, 257, 273, 298, 302, 330, 333, 340, 342, 360, 398, 447, 460, 505, 532], "ζ = 1/2": [14, 14, 67, 67, 74, 74, 112, 112, 115, 115, 127, 127, 162, 162, 180, 180, 223, 223, 225, 225, 246, 246, 263, 263, 296, 296, 330, 330, 337, 337, 376, 376, 459, 459, 521, 521]}}, "density_of_states": {"bin_width_cm-1": 40, "percent_of_modes": [3, 9, 12, 10, 12, 8, 9, 8, 9, 5, 5, 2, 5, 1], "percent_imaginary": 2.2}, "mean_frequency_cm-1": null, "zero_point_energy_meV_per_atom": null, "vibrational_entropy_J_per_K_mol_atoms": null, "isochoric_heat_capacity_J_per_K_mol_atoms": null}, "structure": {"cell": {"a": 5.488, "b": 5.584, "c": 5.404}, "sites": [["Ge", "2a", 0, 0.0767, 0], ["V", "2a", 0, 0.5339, 0.429], ["F", "2a", 0, 0.2733, 0.6849], ["F", "2a", 0, 0.8921, 0.3324], ["F", "4b", 0.222, 0.3295, 0.1632]], "relaxed_in": "r²SCAN+U (U = 1 eV on V)", "starting_structure": "a calculated one from the Alexandria database"}, "ground_state": {"method": "r²SCAN+U", "program": "our DFT code", "energy_above_hull_meV_per_atom": 236, "magnetic_order": "ferromagnetic", "kind_of_order_is_decided_in_this_method": false}, "notes_on_the_results": {"notes": ["There are imaginary modes at 3 of the 8 wavevectors that were calculated. The lowest calculated mode is 54i cm⁻¹ at Γ. It has 94% of its kinetic energy on F, and moves the atoms mostly along a. F moves furthest. So the crystal would distort at 0 K, unless zero-point motion prevents it. Heat can make such a structure stable, which harmonic phonons can't show.", "The sums over the modes don't count as values, since they need every mode to be real. With every imaginary mode, which is 2.2% of all, taken as a real one of the same size, the sums over the zone give a mean frequency of 228 cm⁻¹, a zero-point energy of 42.3 meV per atom, and at 298 K an entropy of 29.8 and a heat capacity of 22.1 J/(K·mol of atoms). The lowest gap in the spectrum runs from 476 to 493 cm⁻¹.", "The forces are those of its calculated ferromagnetic order at 0 K.", "The remaining notes are on the crystal's structure and ground state.", "The magnetic order is undecided, since the lowest states are too close to rank with confidence.", "The gap depends on the order: in r²SCAN+U and on the same k-points, another state, with opposed spins and no net moment, has a gap that is 0.13 eV wider."]}, "run_times": {"this_property": ["Our DFT code, r²SCAN+U single point (12 atoms, 128 k-points, spin-polarised): 28 s on 4 vCPUs (AMD EPYC).", "Our DFT code, r²SCAN+U single point, 91 runs (spin-polarised): from 14 s (12 atoms, 128 k-points) to 72 s (24 atoms, 64 k-points) on 16 vCPUs, summing to 47 min.", "Our DFT code, PBEsol+U single point, 2 runs (12 atoms, spin-polarised): 10 s (54 k-points) and 21 s (250 k-points) on 4 vCPUs (AMD EPYC).", "Our DFT code, PBEsol+U relaxation (12 atoms, 54 k-points, spin-polarised, 8 steps): 22 s on 4 vCPUs (AMD EPYC).", "Our DFT code, PBEsol+U single point with band energies (12 atoms, 250 k-points, bands at 95 k-points, spin-polarised): 17 s on 16 vCPUs (AMD EPYC).", "Our DFT code, PBEsol+U single point with band energies (12 atoms, 250 k-points, bands at 22 k-points, spin-polarised): 33 s on 4 vCPUs (AMD EPYC).", "Our DFT code, PBEsol+U DFPT permittivity and Born charges with their ground state (12 atoms, 96 k-points, further k-points of its own for the field's response, spin-polarised): 25 s on 16 vCPUs (AMD EPYC).", "phonopy, phonon spectrum and thermal properties from given force constants (12 atoms): 3 s on 4 vCPUs (AMD EPYC).", "phonopy, phonon density of states from given force constants (12 atoms): 2 s on 4 vCPUs (AMD EPYC).", "phonopy, phonon dispersion from given force constants (12 atoms): 2 s on 4 vCPUs (AMD EPYC).", "Together these used 13 vCPU-hours."]}}